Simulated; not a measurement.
{"formula": "La4CTe", "space_group": "C2/c", "property": "plasma frequency and Fermi velocity", "method": {"name": "r²SCAN", "program": "The DFT code and BoltzTraP2 26.3.1", "known_error": "In our tests on 28 metals, its plasma frequencies missed the measured ones by 13% in the median and were mostly too high, most of all in the magnets Fe and FeSn, at 1.7 and 2.6 times the measured."}, "notes": ["BoltzTraP2 interpolated the bands from 1208 irreducible k-points. The sums over the Fermi surface are at 300 K, without spin–orbit coupling. The plasma frequency is Drude's, unscreened. All electrons are taken to have one mean free path λ, which isn't calculated. Correlations that make electrons heavier are left out.", "These are the figures of the magnetic order that is given, and can change much with that order."], "caution": "The crystal's structure or ground state is in some doubt; see the notes after the results.", "structure": {"cell": {"a": 8.762, "b": 14.943, "c": 6.714, "beta": 121.65}, "sites": [["La", "8f", 0.1243, 0.2022, 0.1528], ["La", "8f", 0.2119, 0.0486, 0.7004], ["C", "4e", 0, 0.0646, 0.25], ["Te", "4e", 0, 0.6165, 0.25]], "relaxed_in": "r²SCAN", "starting_structure": "a calculated one from the Alexandria database"}, "values": {"plasma_frequency_eV": 1.62, "rms_fermi_velocity_1e5_m_per_s": 2.11, "resistivity_times_mean_free_path_1e-16_ohm_m2": 43.6, "lowest_plasma_frequency_eV": 1.47, "highest_plasma_frequency_eV": 1.76, "resistivity_times_mean_free_path_along_best_axis_1e-16_ohm_m2": 37.7, "resistivity_times_mean_free_path_along_worst_axis_1e-16_ohm_m2": 48.8, "spin_polarisation_of_current_percent": -2}, "ground_state": {"method": "r²SCAN", "program": "dft", "energy_above_hull_meV_per_atom": 66, "magnetic_order": "ferromagnetic", "kind_of_order_is_decided_in_this_method": false}, "notes_on_the_results": {"notes": ["The plasma frequency is 1.76 eV at 3° from c, 1.62 along b and 1.47 at 3° from the normal to the bc plane, with a root mean square of 1.62.", "The resistivity times λ is 37.7 × 10⁻¹⁶ Ω m² at 5° from c, 45.9 along b and 48.8 at 5° from the normal to the bc plane, with a harmonic mean of 43.6.", "The mean plasma frequency is 1.14 eV for the majority spin and 1.16 eV for the minority spin, which add in squares. In these sums the two spins have 0.28 and 0.42 states per eV and atom, with root-mean-square velocities of 2.35 and 1.94 × 10⁵ m/s. With one relaxation time, the current's spin polarisation is 2%, in favour of the minority spin.", "The remaining notes are on the crystal's structure and ground state.", "The magnetic order is undecided, since a rougher run with opposed spins, which are slight within the atomic spheres, ended near or below parallel spins and wasn't followed up. DFT often gives a metal weak moments that the real one lacks, so this one's may not be real."]}, "run_times": {"this_property": ["r²SCAN single point with band energies, 8 runs (12 atoms, 240 k-points, spin-polarised): from 78 s (bands at 63 k-points) to 3.5 min (bands at 320 k-points) on 16 vCPUs, summing to 16 min.", "BoltzTraP2, band interpolation and Boltzmann transport, 4 runs (12 atoms, 15 bands): from 4 s (63 irreducible k-points) to 8 s (1,208 irreducible k-points) on 4 vCPUs (AMD EPYC), summing to 20 s.", "Together these used 4.3 vCPU-hours."]}}